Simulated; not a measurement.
{"formula": "Y5Si3N9", "space_group": "Cmce", "property": "elastic stiffness", "method": {"name": "r²SCAN, from the stresses under small strains with the atoms relaxed, at 0 K", "program": "dft", "known_error": "In our tests of r²SCAN on semiconductors and insulators without moments, the bulk modulus was typically 6% from the measured one (167 crystals), and the shear modulus 4%, mostly too high (57)."}, "notes": ["The remaining notes are on the crystal's structure and ground state.", "The gap in r²SCAN is typically 20 to 30% too narrow, by our tests."], "caution": "Some of these results are doubtful; see the notes after them.", "structure": {"cell": {"a": 10.281, "b": 10.913, "c": 15.314}, "sites": [["Y", "8d", 0.2053, 0, 0], ["Y", "8f", 0, 0.004, 0.1692], ["Y", "8f", 0, 0.01, 0.6093], ["Y", "16g", 0.2073, 0.2368, 0.3694], ["Si", "8e", 0.25, 0.4626, 0.25], ["Si", "8f", 0, 0.2374, 0.7243], ["Si", "8f", 0, 0.2433, 0.5156], ["N", "8f", 0, 0.1337, 0.9443], ["N", "8f", 0, 0.1481, 0.2997], ["N", "8f", 0, 0.2062, 0.1211], ["N", "16g", 0.1264, 0.1403, 0.738], ["N", "16g", 0.1346, 0.1451, 0.5026], ["N", "16g", 0.2307, 0.0364, 0.1519]], "relaxed_in": "r²SCAN", "starting_structure": "a calculated one from the Materials Project"}, "values": {"bulk_modulus_GPa": null, "shear_modulus_GPa": null, "young_modulus_GPa": null, "poisson_ratio": null, "elastically_stable": null, "elastic_constants_GPa": null, "density_g_per_cm3": 5.06}, "ground_state": {"method": "r²SCAN", "program": "dft", "energy_above_hull_meV_per_atom": 75, "magnetic_order": "none"}, "notes_on_the_results": {"notes": ["A strain of about 1% moves atoms by up to 0.44 Å, and that cell ends about 3 meV per atom below the relaxed crystal. So the crystal is unstable, or only a small barrier keeps it from a lower structure, and there are no reliable elastic constants. Atoms of the site N4, counting that element's sites in the structure's order, move furthest, one of them roughly along [110], under the strain ε₃ = +1%, ε₆ = −1.5% (x along a and y in the plane of a and b).", "A linear fit to the stresses all the same gives, in GPa, C₁₁ = 260, C₁₂ = 83.0, C₁₃ = 60.0, C₂₂ = 289, C₂₃ = 97.7, C₃₃ = 308, C₄₄ = 107, C₅₅ = 5.3, C₆₆ = 57.0 (atoms relaxed under strains of about 1%, x along a and y in the plane of a and b). Hill's mean of those gives a bulk modulus of 148 GPa and a shear modulus of 48.1 GPa. These numbers may be far off, and don't count as results.", "That fit includes the lower structure's stress, so its numbers aren't this crystal's."]}, "run_times": {"this_property": ["r²SCAN relaxation in a fixed cell for the elastic constants, 5 runs (68 atoms, 32 k-points): from 72 s (5 steps) to 2.5 min (7 steps) on 16 vCPUs, summing to 9.8 min.", "r²SCAN relaxation in a fixed cell for the elastic constants (68 atoms, 32 k-points, 8 steps): 7 s on one H100 GPU.", "Together these used 2.6 vCPU-hours and 7 s of an H100."]}}